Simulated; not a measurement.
{"formula": "Pd6Cu5Al", "space_group": "Cmmm", "property": "electric field gradients and quadrupole couplings", "method": {"name": "r²SCAN", "program": "dft", "known_error": "In our tests on 74 crystals, 83 quadrupole couplings of various elements lay typically 10% from the measured ones, and within 25% four times in five, though small ones can be far off."}, "caution": "Some of these results are doubtful; see the notes after them.", "structure": {"cell": {"a": 4.218, "b": 12.655, "c": 5.978}, "sites": [["Pd", "4k", 0, 0, 0.2549], ["Pd", "8n", 0, 0.3355, 0.2509], ["Cu", "2b", 0.5, 0, 0], ["Cu", "4i", 0, 0.1667, 0], ["Cu", "4j", 0, 0.1701, 0.5], ["Al", "2c", 0.5, 0, 0.5]], "relaxed_in": "r²SCAN", "starting_structure": "a calculated one from the Open Quantum Materials Database"}, "values": {"sites": null}, "ground_state": {"method": "r²SCAN", "program": "dft", "energy_above_hull_meV_per_atom": 0, "magnetic_order": "none"}, "notes_on_the_results": {"notes": ["The gradients are for atoms at rest. Vzz is the tensor's principal value of largest size, in 10²¹ V/m², and η its asymmetry. C_Q is the size of eQVzz/h, for ⁶³Cu, which has spin 3/2 and Q = −220 mb (Stone, IAEA, INDC(NDS)-0833, 2021). A site's number counts its element's sites in the structure's order. None is given as a value, since a gradient at Cu didn't settle.", "At Cu1, Vzz = +0.78 along c and η = 0.96, so ⁶³Cu has C_Q = 4.13 MHz and its NQR line at 2.36 MHz. A coarser mesh of k-points changes it by 25%.", "The gradient at Cu2 didn't settle, since its Vzz of about −0.25 changes by 0.13 on a coarser mesh of k-points.", "The gradient at Cu3 didn't settle, since its Vzz of about −0.35 changes by 0.13 on a coarser mesh of k-points.", "By Löwdin's projections, Cu1's d orbitals hold 9.78 electrons, and dxy + dx²−y² − (dxz + dyz)/2 − dz² is +0.02, with z along the axis of Vzz. These counts move charge from anions to cations, so they compare only between sites with like neighbours, and to about 0.03 electron. A positive imbalance makes Vzz more positive, but uneven p orbitals, which aren't counted, often outweigh it.", "Vzz at other sites: Pd1 −2.80, Pd2 +2.61, Al +0.09.", "At another element's site that isn't called unsure, a coarser mesh of k-points may change the gradient by up to a quarter, or by 0.04 × 10²¹ V/m² where it is small."]}, "run_times": {"this_property": ["r²SCAN single point with electric field gradients (12 atoms, 1,152 k-points): 23 s on 16 vCPUs (AMD EPYC).", "r²SCAN single point with electric field gradients (12 atoms, 540 k-points): 45 s on 4 vCPUs (AMD EPYC).", "r²SCAN single point (12 atoms, 540 k-points): 64 s on 4 vCPUs (AMD EPYC).", "Together these used 13 vCPU-minutes."]}}